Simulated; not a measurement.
{"formula": "Sc4TaN5", "space_group": "Immm", "property": "optical response and colour of a metal", "method": {"name": "r²SCAN", "program": "dft", "known_error": "In our tests on 21 metals, its reflectance near 633 nm missed the measured one by 4 percentage points in the median, but by 19 to 28 in copper, TiN and AuAl₂, and in an earlier test by 38 in VN."}, "notes": ["The spectrum is that of independent particles, without local fields or spin–orbit coupling. The free electrons' damping isn't calculated, but taken as 0.1 eV. The transitions between bands are smeared by 0.1 eV, and their lifetimes, which would smooth peaks and dips, are left out.", "A reflectance is a flat surface's at normal incidence, and the colour is that of its mirror reflection in daylight. They and ε are means over polarisations. The film is free-standing and has that mean ε, and the sunlight is AM1.5G. The sphere is far smaller than the wavelength, and a value for a range is a mean over photon energy. The dip is the lowest clear local minimum from 390 to 750 nm, and its place is only rough.", "The lowest plasmon is taken as the first energy at which ε₁ rises through zero with an ε₂ under 2, or under 5 if that zero is sharp. The strongest peak of energy loss can lie far higher."], "values": {"unscreened_plasma_energy_of_free_electrons_eV": 4.55, "least_unscreened_plasma_energy_over_polarisations_eV": 2.21, "polarisation_of_plasmon_and_onset": "along b", "lowest_plasmon_eV": 2.04, "interband_onset_eV": null, "width_of_clear_window_above_plasmon_eV": 0.0, "reflectance_percent": {"450 nm": 14, "550 nm": 21, "633 nm": 52, "650 nm": 59}, "permittivity_at_633_nm": {"ε1": -2.9, "ε2": 2.5}, "dip_in_reflectance": {"wavelength_nm": 500, "reflectance_percent": 10}, "interband_ε2": {"0.5 eV": 4.0, "0.75 eV": 12, "1 eV": 26, "1.25 eV": 20, "1.5 eV": 7.5, "2 eV": 2.1, "3 eV": 2.2, "5 eV": 6.5}, "plasmonic_quality_−ε1/ε2_at_633_nm": 1.1, "colour_CIELAB": {"L*": 56, "a*": 27, "b*": 20, "C*": 34}, "sunlight_absorbed_by_an_opaque_piece_percent": 46, "daylight_through_a_10_nm_film_percent": 80, "width_of_hyperbolic_range_eV": 0.4, "absorption_of_a_small_sphere_in_water_um2_per_um3": {"400 to 700 nm": 25, "700 to 1350 nm": 12}, "mean_interband_ε2_from_800_to_2500_nm": 16}, "structure": {"cell": {"a": 3.147, "b": 4.444, "c": 15.821}, "sites": [["Sc", "4i", 0, 0, 0.1995], ["Sc", "4i", 0, 0, 0.3991], ["Ta", "2a", 0, 0, 0], ["N", "2d", 0.5, 0, 0.5], ["N", "4j", 0.5, 0, 0.0966], ["N", "4j", 0.5, 0, 0.3001]], "relaxed_in": "r²SCAN", "starting_structure": "a calculated one from the Alexandria database"}, "ground_state": {"method": "r²SCAN", "program": "dft", "energy_above_hull_meV_per_atom": 37, "magnetic_order": "none"}, "notes_on_the_results": {"notes": ["The free electrons' plasma energy is 4.55 eV (5.0 along a, 5.7 along b and 2.2 along c). The plasmon is given for light polarised along b, where the crystal conducts best. With the transitions between bands, the lowest plasmon lies at 2.04 eV, where that polarisation's ε₁ rises through zero and ε₂, with the free electrons' part, is 1.4. By axis, the lowest plasmons are: 2.10 eV along a, 2.04 eV along b and 2.38 eV (a zero at 0.39 eV is too damped) along c.", "Up to 8 eV, the mean ε₂ of the transitions between bands has a local peak of 25 at 1.0 eV. For light polarised along b, the ε₂ of the transitions between bands is already over 1 at 0.3 eV, the lowest energy that is looked at, so no onset is given. But it falls under 1 higher up. Counting only energies below 5 eV, it stays there longest from 0.43 eV, and that stretch ends at 0.94 eV. It is over 1 at the plasmon, so no clear window, in which it would stay under 1, opens there.", "At 633 nm, by axis, ε is −2.0 + 1.8i along a, −1.1 + 1.5i along b and −5.7 + 4.4i along c. Depending on the polarisation, it reflects 51% along a, 40% along b and 65% along c, a contrast of 26 points by the unrounded values.", "Between 0.5 and 5 eV, a small sphere of it in water absorbs with its most prominent peak at 1.84 eV, where its cross-section for each volume is 66 μm² per μm³ and ε is −2.7 + 1.8i for the polarisation that absorbs most. The sphere's plasmon needs ε₁ near −3.5 and a small ε₂.", "From 0.44 eV to 0.84 eV the crystal is hyperbolic: ε₁ is negative for one polarisation and positive for another, and in both larger in size than ε₂. The loss matters least at 0.56 eV, where ε is −70 + 18i along a, −92 + 18i along b and 27 + 9.2i along c. Its lower end is set by the positive ε₁, and just beyond it ε is 7.2 + 9.3i along c. Its upper end is set by the positive ε₁, and just beyond it ε is 42 + 44i along c."]}, "run_times": {"this_property": ["r²SCAN single point with independent-particle optics (10 atoms, 560 k-points, 62 empty bands): 52 min on 4 vCPUs (AMD EPYC)."]}}